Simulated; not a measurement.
{"material": "PdSn on BAs(110)", "family": "metallic compounds on III–V and II–VI semiconductors", "design": {"semiconductor": "BAs", "face": "(110)", "contact": "PdSn"}, "name": "PdSn on BAs(110)", "semiconductor": "BAs", "semiconductor_face": "(110)", "contact": "PdSn", "contact_structure": "relaxed from COD 9008938", "contact_space_group": "Pnma", "spin": "none, so any magnetic order is left out", "terminating_element": null, "segregated_element": null, "method": "Periodic cells of alternating semiconductor and contact, each with two interfaces and its own orientation of the contact, which takes the strain. The learned potential PET-MAD chose each cell's endings and arrangement. Our DFT code then relaxed all but the semiconductor's middle in r²SCAN (PAW, 480 eV). A barrier joins r²SCAN's Fermi level to the bulk's HSE06 band edges through the electrostatic potential in that middle, with spin–orbit coupling in the valence edge. It and the interface energy are means of the cell's two interfaces. The interface energy is against the bulk semiconductor and the strained contact, whose strain energy is the learned potential's, at the chemical potentials given, which are in the middle of any range that is left free, and against the pure element for any added atoms. That with no reservoir has each cell at the potentials that favour it least, of those that the two crystals allow. A relaxation has settled once its forces are under 0.12 eV/Å and the next step promises under 0.03 eV, or once they are under 0.35 eV/Å and two steps have gained under 0.03 eV.", "check_against_measurements": {"summary": "This method failed its comparison with measurements on such contacts. Against 47 published barriers of cleanly laid contacts on III–V crystals, nearly all pure metals and two on an antimony-covered face, it was 0.30 eV off (root mean square), and 0.19 eV too low on average. The difference between two contacts on one crystal was 0.22 eV off, which is worse than the 0.17 eV of predicting none, though the difference between two semiconductors under one metal did beat that. These compounds, the ordered alloys and interface energies are unchecked. So these values are this method's, and aren't known to be a real contact's.", "properties": {}}, "notes": ["with one cell, the barrier is that of the arrangement found, and another search could give a different one", "arsenic's chemical potential is against its layers as r²SCAN relaxed them, which lie much further apart than in grey arsenic", "every interface is clean and at 0 K; the search lets the outer 3 to 4 Å of each crystal mix, which for a reactive metal can take up most or all of the contact, as that may be only 11 Å thick", "the search is short and can miss the lowest arrangement, and the barriers have no image lowering or band bending", "the k-mesh is shifted to leave out the zone's centre, so states at a band's very edge aren't sampled; a negative barrier means that the Fermi level lies in the band, and its size is rough", "VASP supplied the band edges' small steps from the k-mesh to the true extrema, and the spin–orbit shift"], "caution": "Some of these results are doubtful; see the notes after them.", "electron_barrier_eV": 1.41, "hole_barrier_eV": 0.35, "hse06_band_gap_eV": 1.76, "interface_energy_J_per_m2": 1.52, "interface_energy_with_no_reservoir_J_per_m2": 1.67, "values_are": "means over the cells", "cells_without_a_result": 0, "barrier_standard_error_eV": 0.14, "barrier_standard_error_is": "from the 0.14 eV by which such a contact's cells usually scatter", "chemical_potentials_against_the_elements_eV": {"B": -0.1, "As": -0.1, "Pd": -0.57, "Sn": -0.57}, "cells": [{"contact_face": "(001)", "contact_strains_percent": [5.5, -4.4], "area_angstrom2": 48.6, "formula": "As38B35Pd17Sn16", "electron_barrier_eV": 1.41, "hole_barrier_eV": 0.35, "interface_energy_J_per_m2": 1.52, "k_mesh": [4, 4, 1], "largest_force_eV_per_angstrom": 0.085, "relaxation_settled": true, "thickest_mixed_layer_angstrom": 0.0, "contact_atoms": 33, "contact_atoms_over_3.6_angstrom_from_the_semiconductors": 22, "structure_from_the_learned_potential": {"lattice_angstrom": [[3.384, 4.786, 0.0], [-6.769, 4.786, 0.0], [-1.921, 1.419, 34.783]], "species": ["Pd", "Pd", "Sn", "Sn", "Sn", "Sn", "Pd", "Pd", "Pd", "As", "B", "As", "B", "As", "As", "B", "B", "As", "B", "As", "As", "B", "As", "B", "As", "B", "B", "As", "B", "As", "B", "As", "B", "As", "B", "As", "B", "As", "B", "As", "B", "As", "B", "As", "B", "As", "B", "As", "B", "As", "B", "As", "B", "As", "B", "As", "B", "As", "B", "As", "B", "As", "B", "As", "B", "As", "B", "As", "As", "B", "B", "As", "As", "B", "As", "B", "As", "B", "B", "As", "As", "As", "Sn", "Pd", "Sn", "Pd", "Sn", "Sn", "Pd", "Pd", "Pd", "Pd", "Sn", "Sn", "Sn", "Sn", "Pd", "Pd", "Pd", "Pd", "Sn", "Sn", "Sn", "Sn", "Pd", "Pd"], "cartesian_positions_angstrom": [[0.18, 1.849, -14.476], [-3.146, 4.406, -14.147], [-5.827, 4.134, -13.751], [0.912, 6.536, -13.686], [0.96, 3.369, -12.497], [-2.091, 6.028, -12.212], [2.655, 5.263, -12.015], [-1.627, 3.431, -11.79], [-4.76, 5.75, -11.801], [-3.684, 3.879, -10.401], [-1.821, 7.29, -10.247], [-3.557, 8.455, -10.148], [-5.122, 7.063, -10.085], [-0.251, 3.178, -9.856], [-1.72, 6.019, -8.575], [-3.386, 4.767, -8.518], [-0.042, 4.801, -8.508], [-1.608, 1.247, -8.451], [3.376, 4.776, -8.402], [-5.072, 5.931, -8.402], [-3.377, 3.581, -6.814], [-1.69, 7.17, -6.814], [0.014, 3.635, -6.75], [-1.684, 2.404, -6.752], [-3.388, 8.356, -6.752], [1.684, 2.392, -6.746], [-3.383, 4.779, -5.1], [-1.691, 5.987, -5.098], [0.001, -0.006, -5.069], [-5.079, 5.979, -5.068], [0.005, 4.804, -5.058], [-1.685, 1.204, -5.068], [-1.692, 7.18, -3.384], [-3.384, 3.59, -3.384], [-5.077, 7.18, -3.384], [-3.384, 8.376, -3.384], [-1.692, 2.393, -3.384], [0.0, 3.59, -3.384], [-3.384, 4.786, -1.692], [-1.692, 5.983, -1.692], [-6.769, 4.786, -1.692], [-5.077, 5.983, -1.692], [0.0, 4.786, -1.692], [-1.692, 1.197, -1.692], [-1.692, 7.18, 0.0], [-3.384, 3.59, 0.0], [1.692, 2.393, 0.0], [-3.384, 8.376, 0.0], [-1.692, 2.393, 0.0], [0.0, 3.59, 0.0], [-3.384, 4.786, 1.692], [-1.692, 5.983, 1.692], [0.0, 0.0, 1.692], [-5.077, 5.983, 1.692], [0.0, 4.786, 1.692], [1.692, 5.983, 1.692], [-1.692, 7.18, 3.384], [-3.384, 3.59, 3.384], [-5.077, 7.18, 3.384], [-3.384, 8.376, 3.384], [-1.692, 2.393, 3.384], [0.0, 3.59, 3.384], [-3.385, 4.781, 5.099], [-1.693, 5.993, 5.104], [0.006, -0.008, 5.092], [-5.068, 5.97, 5.049], [-0.014, 4.798, 5.045], [-1.706, 1.199, 5.083], [-0.013, 3.571, 6.677], [1.682, 2.409, 6.683], [-1.721, 2.424, 6.768], [-3.371, 8.351, 6.803], [-3.412, 3.626, 6.844], [-1.668, 7.152, 6.851], [-5.164, 6.057, 8.366], [0.114, 4.65, 8.373], [1.678, 5.97, 8.408], [-0.012, 0.054, 8.423], [-3.392, 4.882, 8.553], [-1.612, 5.929, 8.596], [0.765, 3.211, 9.838], [-3.522, 4.051, 10.446], [-3.494, 8.732, 10.576], [-1.553, 6.864, 10.931], [-2.184, 1.586, 11.087], [-1.083, 3.955, 11.373], [-2.918, 5.432, 12.755], [0.72, 3.092, 13.054], [-3.358, 8.108, 13.201], [-0.098, 5.727, 13.4], [-1.779, 3.323, 14.203], [-5.136, 5.685, 14.199], [-1.068, 7.895, 14.634], [2.344, 5.466, 14.608], [-3.965, 7.296, 15.926], [-0.655, 4.889, 16.006], [-3.376, 4.661, 16.556], [0.082, 2.238, 16.503], [-1.646, 7.066, 17.327], [1.769, 4.648, 17.272], [-5.718, 4.892, 17.945], [-2.325, 2.467, 17.766], [-2.772, 5.522, 19.172], [0.713, 3.098, 19.152], [-3.382, 8.13, 19.882], [-0.038, 5.712, 19.691]]}, "structure_relaxed_in_r2scan": {"lattice_angstrom": [[3.384, 4.786, 0.0], [-6.769, 4.786, 0.0], [-1.866, 1.475, 34.802]], "species": ["Pd", "Pd", "Sn", "Sn", "Sn", "Sn", "Pd", "Pd", "Pd", "As", "B", "As", "B", "As", "As", "B", "B", "As", "B", "As", "As", "B", "As", "B", "As", "B", "B", "As", "B", "As", "B", "As", "B", "As", "B", "As", "B", "As", "B", "As", "B", "As", "B", "As", "B", "As", "B", "As", "B", "As", "B", "As", "B", "As", "B", "As", "B", "As", "B", "As", "B", "As", "B", "As", "B", "As", "B", "As", "As", "B", "B", "As", "As", "B", "As", "B", "As", "B", "B", "As", "As", "As", "Sn", "Pd", "Sn", "Pd", "Sn", "Sn", "Pd", "Pd", "Pd", "Pd", "Sn", "Sn", "Sn", "Sn", "Pd", "Pd", "Pd", "Pd", "Sn", "Sn", "Sn", "Sn", "Pd", "Pd"], "cartesian_positions_angstrom": [[0.102, 1.842, -14.509], [-3.144, 4.359, -14.212], [-5.847, 4.159, -13.784], [0.871, 6.504, -13.678], [0.977, 3.318, -12.537], [-2.159, 6.034, -12.228], [2.634, 5.252, -12.004], [-1.643, 3.424, -11.805], [-4.781, 5.707, -11.764], [-3.672, 3.87, -10.391], [-1.808, 7.281, -10.246], [-3.542, 8.461, -10.134], [-5.122, 7.083, -10.082], [-0.216, 3.24, -9.883], [-1.712, 6.016, -8.552], [-3.372, 4.764, -8.5], [-0.029, 4.806, -8.509], [-1.611, 1.249, -8.447], [3.385, 4.785, -8.393], [-5.062, 5.936, -8.394], [-3.37, 3.58, -6.798], [-1.685, 7.172, -6.804], [0.01, 3.619, -6.737], [-1.68, 2.406, -6.738], [-3.381, 8.361, -6.746], [1.688, 2.397, -6.74], [-3.384, 4.78, -5.092], [-1.691, 5.986, -5.092], [0.005, -0.005, -5.065], [-5.076, 5.981, -5.065], [0.004, 4.804, -5.058], [-1.68, 1.198, -5.064], [-1.692, 7.18, -3.384], [-3.384, 3.59, -3.384], [-5.077, 7.18, -3.384], [-3.384, 8.376, -3.384], [-1.692, 2.393, -3.384], [0.0, 3.59, -3.384], [-3.384, 4.786, -1.692], [-1.692, 5.983, -1.692], [-6.769, 4.786, -1.692], [-5.077, 5.983, -1.692], [0.0, 4.786, -1.692], [-1.692, 1.197, -1.692], [-1.692, 7.18, 0.0], [-3.384, 3.59, 0.0], [1.692, 2.393, 0.0], [-3.384, 8.376, 0.0], [-1.692, 2.393, 0.0], [0.0, 3.59, 0.0], [-3.384, 4.786, 1.692], [-1.692, 5.983, 1.692], [0.0, 0.0, 1.692], [-5.077, 5.983, 1.692], [0.0, 4.786, 1.692], [1.692, 5.983, 1.692], [-1.692, 7.18, 3.384], [-3.384, 3.59, 3.384], [-5.077, 7.18, 3.384], [-3.384, 8.376, 3.384], [-1.692, 2.393, 3.384], [0.0, 3.59, 3.384], [-3.39, 4.782, 5.096], [-1.695, 5.988, 5.099], [0.001, -0.012, 5.092], [-5.075, 5.969, 5.05], [-0.017, 4.795, 5.043], [-1.709, 1.196, 5.078], [-0.017, 3.572, 6.673], [1.676, 2.407, 6.688], [-1.725, 2.421, 6.761], [-3.374, 8.343, 6.797], [-3.42, 3.62, 6.828], [-1.673, 7.145, 6.847], [-5.182, 6.045, 8.369], [0.093, 4.649, 8.377], [1.673, 5.942, 8.393], [-0.009, 0.025, 8.43], [-3.41, 4.882, 8.548], [-1.645, 5.915, 8.583], [0.753, 3.228, 9.844], [-3.526, 4.032, 10.425], [-3.461, 8.67, 10.577], [-1.566, 6.863, 10.93], [-2.226, 1.684, 11.026], [-1.0, 3.967, 11.41], [-2.943, 5.43, 12.679], [0.767, 3.094, 13.089], [-3.35, 8.103, 13.243], [-0.042, 5.733, 13.379], [-1.768, 3.363, 14.135], [-5.103, 5.684, 14.178], [-1.042, 7.885, 14.635], [2.375, 5.513, 14.632], [-3.975, 7.276, 15.964], [-0.629, 4.869, 15.969], [-3.336, 4.66, 16.532], [0.107, 2.251, 16.535], [-1.597, 7.05, 17.241], [1.774, 4.678, 17.231], [-5.687, 4.864, 17.945], [-2.313, 2.477, 17.771], [-2.737, 5.561, 19.133], [0.718, 3.113, 19.126], [-3.398, 8.167, 19.936], [-0.02, 5.734, 19.702]]}}], "notes_on_the_results": {"notes": ["in cell 1 the two interfaces together are rich in the semiconductor's anions, as the search could choose among a face's endings and add atoms; a real contact with fewer to draw on could have another barrier", "the search could add or remove atoms at the chemical potentials given, as if from a reservoir, and the interface energy includes what that gained; had the two crystals been their only source, with pure elements left over, the same cells would give 1.67 J/m², or less if those elements reacted in turn"]}, "run_times": ["structure search with the learned potential PET-MAD (106 atoms): 548 s on 16 vCPUs (AMD EPYC).", "r²SCAN relaxation in our DFT code (106 atoms): 77 s on 16 vCPUs (AMD EPYC).", "r²SCAN single point in our DFT code (106 atoms): 285 s on 16 vCPUs (AMD EPYC)."]}